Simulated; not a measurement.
{"formula": "BaW2O6", "space_group": "C2/m", "property": "effective masses", "method": {"name": "r²SCAN+U without spin–orbit coupling or phonons, as the bare bands' conductivity masses, averaged over each edge's carriers at 300 K", "program": "The DFT code and BoltzTraP2 26.3.1"}, "notes": ["A carrier's mass is the harmonic mean over directions.", "The distance to the next band is the least at one k-point, among the states within 0.1 eV of the edge.", "A density-of-states mass is that of one band with both spins which would hold as many carriers.", "Spin–orbit coupling on its heavy atoms can change the masses markedly.", "The moments are held in their order, which a real crystal may have lost at 300 K. Another order, even of nearly the same energy, can halve or double a heavy mass.", "These masses can depend strongly on the U, and with the same U two codes differed by a quarter in one of our tests. Real carriers in such a crystal may hop as small polarons, which are left out.", "Coordinates of k are in the reciprocal axes of the conventional cell.", "The remaining notes are on the crystal's structure and ground state.", "The gap in r²SCAN+U may be too narrow, but a U on Mo or W can also open a gap in a crystal that is really a metal.", "The magnetic orders were compared without spin–orbit coupling, which is strong on W, and can change which is lowest.", "r²SCAN+U can choose the wrong magnetic order, or give one to a crystal that really has none.", "A U can give moments to a compound with one d electron that really has none, as it does the metal SrVO₃, and VO₂, whose ions really pair."], "caution": "Some of these results are doubtful; see the notes after them.", "values": {"electron_mass_mₑ": 5.4, "electron_masses_by_direction_mₑ": {"normal to the bc plane": 2.5, "along b": 10, "along c": 20}, "electron_density_of_states_mass_mₑ": 6.9, "effective_density_of_conduction_states_at_300_K_per_cm3": 4.6e+20, "conduction_bottom_at": "near k = (0.4, 0.05, 0.16)", "distance_to_the_next_conduction_band_of_its_spin_eV": 0.38, "distance_to_the_conduction_bottom_of_the_other_spin_eV": 0.6, "hole_mass_mₑ": 4.4, "hole_masses_by_direction_mₑ": {"at 43° from c": 2.1, "along b": 7.7, "at 43° from the normal to the bc plane": 14}, "hole_density_of_states_mass_mₑ": 5.0, "effective_density_of_valence_states_at_300_K_per_cm3": 2.8e+20, "valence_top_at": "near k = (0.51, 0, −0.15)", "distance_to_the_next_valence_band_of_its_spin_eV": 0.23, "distance_to_the_valence_top_of_the_other_spin_eV": 2.17}, "structure": {"cell": {"a": 5.133, "b": 9.692, "c": 5.674, "beta": 92.82}, "sites": [["Ba", "2a", 0, 0, 0], ["W", "4h", 0, 0.3424, 0.5], ["O", "4i", 0.3946, 0, 0.6968], ["O", "8j", 0.1925, 0.1902, 0.312]], "relaxed_in": "r²SCAN+U (U = 3 eV on W)", "starting_structure": "a calculated one from the Alexandria database"}, "ground_state": {"method": "r²SCAN+U", "program": "dft", "energy_above_hull_meV_per_atom": 68, "magnetic_order": "ferromagnetic", "kind_of_order_is_decided_in_this_method": false}, "notes_on_the_results": {"notes": ["HSE06 puts the valence top at zone-boundary point k = (0, 0, 0.5), so the holes' masses may differ from these.", "The remaining notes are on the crystal's structure and ground state.", "Two compounds that might be among its lowest competing phases, W₈O₂₁ (from the Materials Project, space group Pbam, with 116 atoms in its primitive cell) and W₂₅O₇₃ (from the Materials Project, space group P2/c, with 196 atoms in its primitive cell), went uncalculated, so the energy above the hull may be too low.", "The magnetic order is undecided, since the lowest states are too close to rank with confidence.", "The gap depends on the order: in r²SCAN+U and on the same k-points, another state, with opposed spins and no net moment, has a gap that is 0.10 eV wider.", "A U works against bonds between atoms of Mo or W, and favours moments in their place: in our tests with r²SCAN, it removed the pairs of MoO₂'s measured structure, and took the real La₂Mo₂O₇ from 9 to 67 meV per atom above the hull. Here such atoms have moments and lie near enough to bond, so those moments, the structure and any gap may be false, and the crystal may seem more stable than it is."], "on_the_method": {"known_error": "We have no test on magnets or on bands as narrow as its electrons' and holes', whose masses depend strongly on the functional and the U, and whose real carriers often hop as small polarons."}}, "run_times": {"this_property": ["r²SCAN+U single point with band energies, 5 runs (9 atoms, 288 k-points, spin-polarised): from 9 s (bands at 2 k-points) to 40 s (bands at 320 k-points) on 16 vCPUs, summing to 1.9 min.", "BoltzTraP2, band interpolation and Boltzmann transport (9 atoms, 4 bands, 390 irreducible k-points): 5 s on 4 vCPUs (AMD EPYC).", "Together these used 30 vCPU-minutes."]}}